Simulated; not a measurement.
{"formula": "YPtSb", "space_group": "F-43m", "property": "the gap and the moments in a hybrid functional", "method": {"name": "a hybrid functional, starting from the crystal as relaxed in r²SCAN", "program": "dft", "settings": {"hybrid": "r2SCANh"}, "run_in": "r²SCANh", "as_run": ["The DFT code calculated the crystal as relaxed in r²SCAN, with no atom moved, in r²SCANh, which has 10% exact exchange at every range, with the rest of exchange and correlation from r²SCAN."], "in_general": "Bands and any moments are made self-consistent in the hybrid from the ground state's magnetic order, with atoms held and without spin–orbit coupling. The less a crystal screens, the more exact exchange it needs. In our tests against 125 nonmagnetic solids' measured gaps, HSE06 was mostly nearer where PBE0 gave under 5 eV, which averaged 0.5 too wide. PBE0 was nearer above. Beyond 6.5 eV both fell short. The DFT code gives the levels and the moments, and our own scripts find the band edges among them."}, "notes": ["The DFT code calculated the crystal as relaxed in r²SCAN, with no atom moved, in r²SCANh, which has 10% exact exchange at every range, with the rest of exchange and correlation from r²SCAN."], "structure": {"cell": {"a": 6.585}, "sites": [["Y", "4a", 0, 0, 0], ["Pt", "4c", 0.25, 0.25, 0.25], ["Sb", "4b", 0.5, 0.5, 0.5]], "relaxed_in": "r²SCAN", "starting_structure": "a measured one from the Crystallography Open Database"}, "values": {"band_gap_by_r²SCANh_in_eV": 0.87}, "notes_on_the_results": {"notes": ["Band gap (r²SCANh): 0.87 eV, direct, at Γ. r²SCAN's own gap is 0.46 eV, and direct."]}, "run_times": {"this_calculation": ["r²SCANh single point (3 atoms, 6×6×6 k-mesh): 5 s on 16 vCPUs (AMD EPYC)."]}}